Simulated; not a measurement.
{"formula": "C8H22Br2Si3", "space_group": "C2/c", "property": "band gap", "method": {"name": "HSE06, without phonons or spin–orbit coupling, but for the values that name the coupling", "program": "dft", "known_error": "In our tests on crystals of molecules or rare-gas atoms, HSE06's gap was 2 to 4.6 eV narrower than our G₀W₀'s and 3.8 narrower than one measured band gap, though 0.3 above one edge of absorption."}, "notes": ["Coordinates of k are in the reciprocal axes of the conventional cell."], "values": {"band_gap_eV": 4.91, "gap_type": "indirect", "valence_top_at": "Γ", "conduction_bottom_at": "zone-boundary point k = (0.5, 0.5, −0.5)", "least_direct_gap_eV": 4.94, "least_direct_gap_at": "zone-boundary point k = (0.5, 0.5, −0.5)", "band_gap_with_spin_orbit_eV": 4.91}, "structure": {"cell": {"a": 17.153, "b": 7.749, "c": 11.953, "beta": 109.41}, "sites": [["Si", "4e", 0, 0.227, 0.25], ["Si", "8f", 0.1175, 0.0543, 0.272], ["C", "8f", 0.0105, 0.3744, 0.3801], ["C", "8f", 0.0797, 0.1258, 0.6614], ["C", "8f", 0.1602, 0.034, 0.9263], ["C", "8f", 0.2, 0.1803, 0.237], ["H", "8f", 0.01, 0.3075, 0.4599], ["H", "8f", 0.037, 0.4743, 0.1411], ["H", "8f", 0.0314, 0.202, 0.679], ["H", "8f", 0.0542, 0.073, 0.5718], ["H", "8f", 0.1301, 0.213, 0.6628], ["H", "8f", 0.1136, 0.1049, 0.9517], ["H", "8f", 0.1763, 0.2465, 0.1516], ["H", "8f", 0.1846, 0.0694, 0.4907], ["H", "8f", 0.2106, 0.1238, 0.932], ["H", "8f", 0.2257, 0.2775, 0.3055], ["H", "8f", 0.2501, 0.0947, 0.2343], ["Br", "8f", 0.1171, 0.5002, 0.9279]], "relaxed_in": "r²SCAN+rVV10", "starting_structure": "a measured one from the Crystallography Open Database"}, "ground_state": {"method": "r²SCAN+rVV10", "program": "dft", "energy_above_hull_meV_per_atom": 124, "band_gap_eV": 4.07, "magnetic_order": "none"}, "notes_on_the_results": {"notes": ["Spin–orbit coupling doesn't change the gap in r²SCAN on this structure, and so is taken not to change HSE06's.", "The remaining notes are on the crystal's structure and ground state.", "Its volume ends 7% smaller than in the measured structure from which it began. The calculation leaves out thermal and zero-point expansion."]}, "run_times": {"this_property": ["HSE06 single point with band energies (70 atoms, 15 k-points, bands at 5 k-points): 30 s on 32 vCPUs (AMD EPYC).", "r²SCAN single point, 2 runs (70 atoms): 7 s (15 k-points) and 17 s (72 k-points) on 16 vCPUs (AMD EPYC).", "r²SCAN single point with band energies, 3 runs (70 atoms, 15 k-points): from 14 s (bands at 28 k-points) to 20 s (bands at 51 k-points) on 16 vCPUs (AMD EPYC), summing to 50 s.", "r²SCAN+SOC single point with band energies (70 atoms, 15 k-points, with a search for the band edges over many further k-points): 30 s on 16 vCPUs (AMD EPYC).", "Together these used 44 vCPU-minutes.", "Of these, the runs added for a study of the band edges with spin–orbit coupling (methods run: r²SCAN, r²SCAN+SOC) used 28 vCPU-minutes.", "A calculation may also rest on runs that weren't added for it."]}}